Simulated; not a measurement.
{"material": "amorphous SiO₂/largely crystalline HfO₂ with an oxide layer of 75% In and 25% Ca", "family": "dipole layers between amorphous silica and largely crystalline hafnia", "design": {"dopant": "Ca", "codopant": "In", "share": 75}, "added_cations_1e14_per_cm2": {"Ca": 1.81, "In": 5.44}, "method": "Learned potentials made this structure. NEP89 quenched the two films, and PET-MAD relaxed them, and then, with every mass set to 25 u, melted the middle of the stack at 5000 K, held it at 3200 K for 4.5 ps, cooled it to 1400 K in 9 ps and then to 100 K, and relaxed it. r²SCAN at 500 eV (PAW, Γ point, dipole correction) then relaxed it for up to 12 steps, towards 0.12 eV/Å. Atoms tagged 0 stayed where the potentials put them, and those tagged 2 moved as one body. The undoped stacks' and crystalline oxides' values were calculated beforehand in the DFT code, with the same PAW files. A threshold shift is the vacuum step of a blank, which is the same stack with a layer of HfO₂, less this stack's.", "check_against_measurements": "This method missed its check: for six elements, differences between mean shifts were 0.32 V off, where 0.25 was allowed and predicting no change gives 0.44. That supports a large change's direction, and not its size. The other quantities are unchecked. No measured shift was compared for Ca. No measured shift was compared for In.", "limits": "There is no silicon channel, gate metal or fixed charge, and the layer was put at the interface by hand. The potentials have no explicit long-range electrostatics. PET-MAD's energies favour large dipoles more than r²SCAN's do, so it probably exaggerates differences between layers. The slab's free faces can set its gap. The melt's height is fixed by an assumed volume for each oxide, which the added thickness mostly repeats.", "note": "This is one small glass. Its step scatters from glass to glass by 0.6 to 1.2 V, depending on the layer, so only the mean of many is a prediction. A state's shares are as the DFT code divides it among the atoms, and another division would give other shares.", "zero_of_the_shifts": "The blank only adds HfO₂ to HfO₂, which should shift nothing, yet its vacuum step lies 0.26 ± 0.05 V from that of the stack with no layer, for an unknown cause. So the zero of these shifts is unsure by about that much, and those from the blank were mostly more negative than the measured ones.", "threshold_shift_of_all_cells_V": {"mean": -0.485, "standard_error": 0.079, "cells": 127, "mean_from_the_stack_with_no_layer": -0.219}, "r2SCAN": {"vacuum_step_hafnia_less_silica_eV": -2.012, "slab_gap_eV": 2.414, "highest_filled_state_shares": {"Si": 0.04, "O": 0.94, "Hf": 0.0, "In": 0.0, "Ca": 0.02}, "lowest_empty_state_shares": {"Si": 0.02, "O": 0.56, "Hf": 0.06, "In": 0.34, "Ca": 0.01}, "threshold_shift_V": 0.472, "largest_force_left_eV_per_angstrom": 0.104, "dopants": {"Ca": {"effective_coordination_number": 4.58, "oxygen_bond_angstrom": 2.315, "share_of_its_oxygens_on_Si": 0.8, "share_of_its_oxygens_on_Hf": 0.2}, "In": {"effective_coordination_number": 4.6, "oxygen_bond_angstrom": 2.126, "share_of_its_oxygens_on_Si": 0.36, "share_of_its_oxygens_on_Hf": 0.64}}, "Si_O_Si_bridges": 42, "oxygens_on_one_Si": 12, "O_O_bonds": 0}, "structure_from_the_learned_potentials": {"cell_angstrom": [10.5, 10.5, 29.0], "elements": "Si O Si O O O O Si Si Si O Si Si O O O O O Si O O O Si Si O O Si O O Si Si O Si O O O O O Si O O Si O O O O O Si Si O O O O Si Si O O O O O O Si Si O O O O Si O Si O O O Hf Hf O Hf Hf O Hf Hf O O O O O O O O O Hf Hf Hf O O O O O O O Hf Hf Hf Hf O O O O Hf O O O Hf O O Hf O O O O O Hf O O O O O Hf O O O O Hf O Hf Hf Hf Hf O O O O O Hf O In O O O O O O In Ca Ca O In O O In O In In", "tags": "1111100100001101100111010101011000010011100001010010110000011100101110112221112112112111112221111212111212121111121222121121221211121111121112211111111111111111111", "positions_angstrom": [[7.28, 5.858, 9.944], [0.296, 0.314, 12.583], [2.826, 4.202, 12.064], [2.101, 7.028, 17.443], [7.244, 0.49, 9.851], [4.228, 0.771, 6.085], [3.615, 0.023, 8.44], [10.271, 6.592, 10.243], [8.544, 1.323, 6.201], [1.654, 8.799, 6.706], [7.317, 7.693, 6.183], [6.32, 3.353, 6.238], [0.159, 5.194, 12.732], [7.154, 4.19, 9.941], [10.498, 6.438, 8.627], [8.685, 6.312, 10.537], [10.087, 6.501, 13.576], [3.289, 8.769, 6.536], [4.272, 9.977, 7.055], [6.255, 6.808, 10.837], [10.268, 2.403, 10.846], [4.08, 3.726, 12.964], [1.027, 1.058, 5.917], [5.926, 3.264, 9.271], [3.034, 5.487, 8.102], [5.346, 9.517, 10.486], [7.544, 6.204, 6.825], [0.328, 7.915, 10.875], [8.376, 9.32, 8.066], [6.014, 7.136, 15.134], [5.925, 0.563, 10.769], [3.107, 3.1, 7.212], [0.102, 6.146, 7.047], [7.594, 2.522, 5.653], [7.888, 10.376, 5.786], [8.396, 1.229, 12.226], [9.104, 5.886, 6.518], [1.35, 9.315, 8.247], [1.253, 2.514, 10.268], [9.678, 0.051, 10.111], [0.38, 5.323, 11.125], [2.081, 4.222, 7.747], [1.308, 1.248, 7.522], [0.946, 4.78, 6.739], [2.177, 1.953, 5.138], [2.224, 2.848, 11.505], [8.712, 1.345, 7.846], [5.061, 7.942, 10.778], [7.343, 9.203, 6.786], [6.665, 4.953, 6.245], [5.342, 2.008, 10.156], [1.139, 9.95, 5.658], [7.412, 7.227, 16.004], [3.811, 5.668, 9.501], [8.544, 0.18, 8.97], [5.803, 9.532, 7.177], [6.145, 2.661, 7.716], [0.892, 7.412, 6.397], [7.179, 6.339, 8.404], [4.729, 6.546, 15.979], [1.407, 3.581, 9.082], [9.78, 0.973, 11.474], [2.012, 0.276, 8.634], [4.918, 3.121, 5.4], [3.146, 5.314, 10.945], [10.025, 1.533, 5.556], [1.788, 0.992, 10.019], [4.038, 8.714, 13.637], [4.865, 4.475, 9.289], [3.613, 2.255, 5.911], [4.151, 7.255, 9.603], [4.26, 7.952, 12.212], [2.272, 9.734, 22.013], [9.278, 8.063, 23.143], [0.539, 5.626, 21.534], [0.561, 6.403, 19.607], [9.284, 2.736, 20.909], [9.282, 2.806, 16.84], [9.287, 4.637, 22.04], [4.256, 5.512, 17.703], [5.775, 8.194, 19.516], [7.528, 6.818, 23.271], [9.293, 4.488, 18.189], [7.573, 1.161, 20.716], [5.776, 1.67, 22.717], [3.879, 4.002, 16.229], [9.358, 1.829, 18.896], [5.894, 1.994, 14.755], [3.945, 1.442, 16.991], [5.724, 1.832, 19.019], [4.019, 0.335, 22.55], [7.52, 0.334, 22.561], [5.775, 8.071, 23.136], [9.188, 9.827, 17.97], [4.037, 3.713, 20.482], [0.505, 1.441, 16.87], [2.295, 9.76, 17.9], [4.03, 9.257, 23.853], [7.538, 1.688, 17.079], [9.278, 1.667, 22.733], [0.495, 0.473, 18.715], [2.298, 2.753, 16.852], [4.049, 0.47, 18.752], [4.038, 5.629, 21.533], [3.823, 6.361, 19.566], [2.277, 1.671, 22.715], [7.843, 6.326, 19.578], [2.267, 7.164, 21.336], [7.519, 1.002, 13.96], [3.946, 1.16, 20.717], [3.449, 10.2, 13.666], [5.783, 9.909, 18.255], [2.283, 2.73, 20.898], [5.789, 4.643, 22.03], [5.834, 0.768, 12.389], [0.517, 0.333, 22.56], [5.769, 7.163, 21.33], [4.028, 6.816, 23.274], [7.985, 9.772, 14.644], [0.524, 9.253, 23.861], [3.918, 9.04, 19.743], [7.476, 0.521, 18.758], [7.518, 9.256, 23.862], [0.57, 3.973, 16.35], [2.288, 4.641, 22.032], [0.529, 6.812, 23.28], [7.529, 3.694, 20.518], [7.543, 5.627, 21.533], [0.535, 3.705, 20.497], [0.374, 9.378, 15.23], [2.347, 4.482, 18.158], [5.777, 9.736, 22.001], [7.626, 5.693, 17.615], [0.539, 9.044, 19.646], [0.581, 5.424, 17.77], [9.297, 7.964, 19.409], [5.779, 2.736, 20.909], [2.274, 8.066, 23.142], [5.978, 4.43, 17.824], [5.874, 6.904, 18.1], [0.519, 1.134, 20.708], [9.281, 7.16, 21.335], [9.272, 9.73, 22.016], [2.262, 7.919, 19.381], [9.523, 7.092, 17.493], [2.113, 8.681, 16.116], [9.128, 1.89, 14.937], [2.816, 7.822, 14.346], [2.192, 1.794, 18.88], [2.285, 2.048, 14.837], [9.575, 4.063, 13.134], [1.765, 4.893, 13.16], [4.119, 1.684, 13.664], [0.673, 8.52, 12.868], [3.668, 5.371, 14.443], [6.343, 6.023, 13.99], [5.677, 2.638, 16.733], [8.08, 4.397, 15.998], [5.416, 8.521, 14.509], [0.503, 1.027, 14.565], [7.608, 9.034, 19.778], [8.263, 5.274, 14.109], [8.982, 8.8, 16.105]]}, "structure_after_r2SCAN": {"cell_angstrom": [10.5, 10.5, 29.0], "elements": "Si O Si O O O O Si Si Si O Si Si O O O O O Si O O O Si Si O O Si O O Si Si O Si O O O O O Si O O Si O O O O O Si Si O O O O Si Si O O O O O O Si Si O O O O Si O Si O O O Hf Hf O Hf Hf O Hf Hf O O O O O O O O O Hf Hf Hf O O O O O O O Hf Hf Hf Hf O O O O Hf O O O Hf O O Hf O O O O O Hf O O O O O Hf O O O O Hf O Hf Hf Hf Hf O O O O O Hf O In O O O O O O In Ca Ca O In O O In O In In", "tags": "1111100100001101100111010101011000010011100001010010110000011100101110112221112112112111112221111212111212121111121222121121221211121111121112211111111111111111111", "positions_angstrom": [[7.33, 5.836, 9.932], [0.47, 0.334, 12.481], [2.978, 4.24, 12.006], [2.444, 7.209, 17.309], [7.288, 0.564, 9.863], [4.228, 0.771, 6.085], [3.615, 0.023, 8.44], [10.301, 6.624, 10.236], [8.544, 1.323, 6.201], [1.654, 8.799, 6.706], [7.317, 7.693, 6.183], [6.32, 3.353, 6.238], [0.42, 5.311, 12.741], [7.192, 4.171, 9.933], [10.498, 6.438, 8.627], [8.741, 6.228, 10.56], [10.355, 6.634, 13.567], [3.289, 8.769, 6.536], [4.272, 9.977, 7.055], [6.32, 6.826, 10.802], [10.308, 2.412, 10.829], [4.294, 3.768, 12.802], [1.027, 1.058, 5.917], [5.954, 3.277, 9.253], [3.034, 5.487, 8.102], [5.415, 9.552, 10.421], [7.544, 6.204, 6.825], [0.266, 8.002, 10.828], [8.376, 9.32, 8.066], [6.317, 7.296, 14.975], [5.954, 0.602, 10.743], [3.107, 3.1, 7.212], [0.102, 6.146, 7.047], [7.594, 2.522, 5.653], [7.888, 10.376, 5.786], [8.516, 1.158, 12.21], [9.104, 5.886, 6.518], [1.35, 9.315, 8.247], [1.3, 2.543, 10.276], [9.727, 0.046, 10.06], [0.554, 5.448, 11.129], [2.081, 4.222, 7.747], [1.308, 1.248, 7.522], [0.946, 4.78, 6.739], [2.177, 1.953, 5.138], [2.254, 2.918, 11.517], [8.712, 1.345, 7.846], [5.15, 7.973, 10.684], [7.343, 9.203, 6.786], [6.665, 4.953, 6.245], [5.344, 2.039, 10.143], [1.139, 9.95, 5.658], [7.745, 7.31, 15.8], [3.883, 5.705, 9.437], [8.544, 0.18, 8.97], [5.803, 9.532, 7.177], [6.145, 2.661, 7.716], [0.892, 7.412, 6.397], [7.179, 6.339, 8.404], [5.048, 6.733, 15.846], [1.423, 3.604, 9.09], [9.882, 0.95, 11.418], [2.012, 0.276, 8.634], [4.918, 3.121, 5.4], [3.266, 5.366, 10.898], [10.025, 1.533, 5.556], [1.84, 1.026, 10.016], [4.25, 8.79, 13.542], [4.937, 4.521, 9.208], [3.613, 2.255, 5.911], [4.239, 7.293, 9.512], [4.352, 8.001, 12.121], [2.652, 9.923, 21.849], [9.658, 8.252, 22.979], [0.918, 5.815, 21.37], [0.924, 6.581, 19.449], [9.663, 2.925, 20.744], [9.648, 2.971, 16.701], [9.667, 4.826, 21.876], [4.579, 5.698, 17.54], [6.136, 8.383, 19.352], [7.908, 7.007, 23.107], [9.646, 4.672, 18.03], [7.948, 1.346, 20.551], [6.156, 1.86, 22.553], [4.215, 4.193, 16.066], [9.723, 2.025, 18.73], [6.169, 2.169, 14.643], [4.301, 1.62, 16.834], [6.1, 2.023, 18.856], [4.399, 0.524, 22.386], [7.9, 0.524, 22.397], [6.155, 8.26, 22.972], [9.574, 10.004, 17.842], [4.418, 3.905, 20.323], [0.87, 1.595, 16.724], [2.655, 9.945, 17.747], [4.41, 9.446, 23.689], [7.891, 1.831, 16.898], [9.658, 1.856, 22.569], [0.866, 0.645, 18.561], [2.648, 2.926, 16.694], [4.418, 0.655, 18.592], [4.418, 5.819, 21.369], [4.194, 6.551, 19.41], [2.657, 1.86, 22.551], [8.218, 6.507, 19.421], [2.647, 7.353, 21.172], [7.816, 1.145, 14.014], [4.329, 1.35, 20.557], [3.609, 10.259, 13.675], [6.152, 10.099, 18.104], [2.664, 2.92, 20.732], [6.168, 4.832, 21.866], [5.916, 0.797, 12.356], [0.897, 0.522, 22.396], [6.149, 7.352, 21.166], [4.408, 7.005, 23.11], [8.188, 9.909, 14.709], [0.904, 9.442, 23.697], [4.28, 9.232, 19.583], [7.85, 0.692, 18.595], [7.898, 9.445, 23.698], [0.912, 4.133, 16.212], [2.667, 4.83, 21.868], [0.908, 7.001, 23.116], [7.906, 3.884, 20.361], [7.923, 5.816, 21.369], [0.914, 3.899, 20.332], [0.705, 9.513, 15.089], [2.698, 4.654, 18.011], [6.157, 9.925, 21.837], [7.958, 5.849, 17.469], [0.913, 9.22, 19.506], [0.942, 5.6, 17.622], [9.664, 8.149, 19.255], [6.16, 2.922, 20.748], [2.654, 8.255, 22.978], [6.3, 4.619, 17.708], [6.243, 7.095, 17.943], [0.885, 1.323, 20.546], [9.661, 7.349, 21.171], [9.652, 9.919, 21.852], [2.628, 8.103, 19.224], [9.868, 7.269, 17.334], [2.458, 8.861, 15.968], [9.487, 2.001, 14.82], [3.098, 7.849, 14.282], [2.562, 1.984, 18.728], [2.596, 2.183, 14.699], [9.843, 4.182, 13.15], [2.019, 5.004, 13.14], [4.394, 1.757, 13.569], [0.966, 8.582, 12.735], [4.119, 5.516, 14.205], [6.572, 6.144, 13.843], [6.035, 2.837, 16.603], [8.35, 4.503, 15.886], [5.696, 8.65, 14.311], [0.844, 1.127, 14.401], [7.974, 9.215, 19.626], [8.506, 5.438, 14.021], [9.357, 8.911, 15.977]]}, "run_times": ["melt and quench of 2 cells with the learned potential PET-MAD, 64 runs (163 atoms): 2,152 to 5,158 s each on 4 vCPUs (AMD EPYC, Intel Xeon).", "r²SCAN relaxation, 127 runs (163 atoms): 127 to 1,056 s each on 16 vCPUs (AMD EPYC, Intel Xeon).", "HSE06 single point, 4 runs (163 atoms): 449 to 488 s each on 16 vCPUs (AMD EPYC)."]}